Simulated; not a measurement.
{"formula": "ErPO4", "space_group": "I4_1/amd", "property": "point defect", "of": {"defect": "Hf on Er's site"}, "method": {"name": "HSE06 supercell at one k-point, with the atoms held where r²SCAN left them after a search in PBEsol, and corrected for its size", "program": "VASP 6.6.1, with our DFT code for the band gap and the permittivities, and pydefect 0.10.1 for the correction"}, "notes": ["Charges from +1 to −3 were calculated, in a supercell of 72 atoms whose images lie 9.7 Å apart. There, at one mean-value k-point, away from Γ, VASP relaxed 22 defect structures with PBEsol, and then, with r²SCAN, the best at each charge that the defect held. A relaxation stops, often at its first step in the second functional, once it is predicted to gain under 4 meV more in the first or 8 meV in the second, and that gain is counted. One that runs out of steps may have up to 50 meV left. The size correction (after Kumagai and Oba) uses a static permittivity of 8.0 to 9.2 by axis.", "Where Hf has a partly filled d or f shell, its levels are less sure, since its structures and spins come from semilocal functionals, and a hybrid too can misplace such a shell.", "Each charge's spin was chosen at a k-point that splits degenerate levels, and in PBEsol unless another came close there, so a higher one may be the true one. Only the nearest neighbours are listed, so longer bonds may be left out.", "Spin–orbit coupling is left out, though it is strong in the 5d shell of Hf, so any level or spin that involves that shell is less sure.", "The remaining notes are on the crystal's structure and ground state.", "Er is calculated as trivalent, with its 4f electrons held in the core, so their moment and levels are left out. Its PAW file is pslibrary's, regenerated with an added f projector that was set by agreement with VASP.", "The gap in r²SCAN is usually too narrow, but the 4f levels that are left out, above all Pr's and Tb's, can really lie inside a wide gap, and make the real one narrower still."], "caution": "Some of these results are doubtful; see the notes after them.", "structure": {"origin_choice": 2, "cell": {"a": 6.835, "c": 5.971}, "sites": [["Er", "4a", 0, 0.75, 0.125], ["P", "4b", 0, 0.25, 0.375], ["O", "16h", 0, 0.0741, 0.2138]], "relaxed_in": "r²SCAN", "starting_structure": "a measured one from the Crystallography Open Database"}, "values": {"host_band_gap_eV": 8.09, "stable_charges": null, "transition_levels": [{"charges": "+1/0", "above_valence_band_eV": 5.95, "below_conduction_band_eV": 2.13}, {"charges": "0/-2", "above_valence_band_eV": null, "below_conduction_band_eV": null}, {"charges": "-2/-3", "above_valence_band_eV": 7.28, "below_conduction_band_eV": 0.8}]}, "ground_state": {"method": "r²SCAN", "program": "our DFT code", "energy_above_hull_meV_per_atom": 0, "magnetic_order_without_4f_moments": "none"}, "notes_on_the_results": {"notes": ["VASP then ran HSE06 on five of the defect's structures and on the perfect cell, with the atoms held. Those are the states that were stable in r²SCAN or might become so, with any other spin that lay lowest in PBEsol but that neither of the two could hold, and the hybrid hasn't tested any other charge. The valence-band top is the perfect cell's highest level, moved by r²SCAN's step from its k-point to the true top, and the gap of 8.1 eV is HSE06's by our DFT code. The 4f electrons of Er are held in the core, so any band edge, level or trapping that they would bring is left out.", "The study in r²SCAN has these doubts. The closed shell at a charge of −1 came out unstable beside a stable open one, from whose structure it wasn't started. So a lower form or spin of it may have been missed, and its energy and levels aren't settled. The hybrid ran only on its structures, so a level beside a charge of −1 isn't settled here either.", "As the Fermi level rises through the gap, the defect's charge seems to go from +1 to 0, then −2, then −3. (+1/0) lies 5.95 eV above the valence-band top and 2.13 eV below the conduction-band bottom. (0/−2) isn't settled, and came out 7.06 eV above the valence-band top and 1.03 eV below the conduction-band bottom. It takes more than one electron at once (negative U), and there the charge −1 lies 0.27 eV higher. (−2/−3) lies 7.28 eV above the valence-band top and 0.80 eV below the conduction-band bottom.", "Counting from the valence-band top, the study from r²SCAN's energies, in the same gap, has (+1/0) at 6.04 eV; (0/−2) at 6.98 eV; (−2/−3) at 7.09 eV. Not all of that study's levels are settled.", "At a charge of +1, it has 8 O at 2.18 to 2.25 Å, where Er had 8 O at 2.28 to 2.35 Å. At a charge of 0, with one unpaired electron and 96% of the atoms' spin on one Hf, it has 8 O at 2.25 to 2.29 Å, where Er had 8 O at 2.28 to 2.35 Å. At a charge of −2, with one unpaired electron and 81% of the atoms' spin on one Hf, it has 4 O at 1.88 to 2.35 Å, where Er had 8 O at 2.28 to 2.35 Å (of which 4 O are now 2.63 to 3.20 Å away), and lies 0.6 Å off the site, and one O atom has moved 1.1 Å away from the defect's site. At a charge of −3, it has 8 O at 1.95 to 2.44 Å, where Er had 8 O at 2.28 to 2.35 Å, and 2 O atoms have moved 1.0 to 1.1 Å off their sites.", "HSE06 often makes so wide a gap too narrow, by a few tenths of an eV or, in the widest, by over 2 eV, so levels may lie further from one edge or both than is given, and one just inside the true gap may be missed.", "The remaining notes are on the crystal's structure and ground state.", "Learned potentials relaxed some other structures of this formula and put them higher, and DFT didn't calculate them, so one may still be lower."], "on_the_method": {"known_error": "Twenty donors' levels were 0.13 eV from measured ones on average, but the eight deeper than 0.1 eV were 0.3 off and the worst 1.2."}}, "run_times": {"this_property": ["Our DFT code, r²SCAN single point (12 atoms, 4×4×4 k-mesh): 5 s on 4 vCPUs (Intel Xeon 6975P-C).", "Our DFT code, HSE06 single point with band energies (12 atoms, 32 k-points, bands at 1 k-point): 18 s on 16 vCPUs (AMD EPYC).", "Our DFT code, r²SCAN single point with band energies (12 atoms, 5×5×5 k-mesh, bands at 4 k-points): 6 s on 4 vCPUs (AMD EPYC).", "Our DFT code, r²SCAN DFPT Γ-point phonons, permittivity and Born charges with their ground state (12 atoms, 4×4×4 k-mesh): 47 s on 16 vCPUs (AMD EPYC).", "pydefect, finite-size charge corrections, 27 runs: 2 s each on 4 vCPUs (AMD EPYC), summing to 54 s.", "Its runs, timed or not, include those on the perfect crystal, and the semilocal search for the defect's structures."]}}